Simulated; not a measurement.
{"material": "amorphous SiO₂/largely crystalline HfO₂ with an oxide layer of 75% Al and 25% Gd", "family": "dipole layers between amorphous silica and largely crystalline hafnia", "design": {"dopant": "Al", "codopant": "Gd", "share": 25}, "added_cations_1e14_per_cm2": {"Al": 5.44, "Gd": 1.81}, "method": "Learned potentials made this structure. NEP89 quenched the two films, and PET-MAD relaxed them, and then, with every mass set to 25 u, melted the middle of the stack at 5000 K, held it at 3200 K for 4.5 ps, cooled it to 1400 K in 9 ps and then to 100 K, and relaxed it. r²SCAN in VASP at 420 eV (PAW, Γ point, dipole correction) then relaxed it for up to 12 steps, towards 0.12 eV/Å. Atoms tagged 0 stayed where the potentials put them, and those tagged 2 moved as one body. A threshold shift is the vacuum step of a blank, which is the same stack with a layer of HfO₂, less this stack's. The learned potential is poor for open 4f shells, so it melted Y in place of Gd, and only the DFT relaxation tells the two apart. There Gd is trivalent, with its 4f electrons held in the core, so their levels are left out of the gap. Our DFT code has no PAW file of Eu, Gd or Yb with 4f in the core, so VASP calculated these cells. The undoped ones are our DFT code's.", "check_against_measurements": "This method missed its check: for six elements, differences between mean shifts were 0.32 V off, where 0.25 was allowed and predicting no change gives 0.44. That supports a large change's direction, and not its size. The other quantities are unchecked. Measured with Al alone, in other stacks: +40 mV for each 10¹⁴/cm² (Suarez-Segovia et al., IEEE Electron Device Letters), and +0.12 V for 0.56 nm of its oxide (Zheng et al., IEEE Transactions on Electron Devices, 2022). Measured with Gd alone, in other stacks: about −0.35 V from a cap of unknown dose, though +0.11 V without the gate's silicon overlayer (Caraveo-Frescas et al., Applied Physics Letters, 2012).", "limits": "There is no silicon channel, gate metal or fixed charge, and the layer was put at the interface by hand. The potentials have no explicit long-range electrostatics. PET-MAD's energies favour large dipoles more than r²SCAN's do, so it probably exaggerates differences between layers. The slab's free faces can set its gap. The melt's height is fixed by an assumed volume for each oxide, which the added thickness mostly repeats.", "note": "This is one small glass. Its step scatters from glass to glass by 0.6 to 1.2 V, depending on the layer, so only the mean of many is a prediction. A state's shares are of its weight inside VASP's PAW spheres, and another division would give other shares.", "zero_of_the_shifts": "The blank only adds HfO₂ to HfO₂, which should shift nothing, yet its vacuum step lies 0.26 ± 0.05 V from that of the stack with no layer, for an unknown cause. So the zero of these shifts is unsure by about that much, and those from the blank were mostly more negative than the measured ones. This layer's mean shift is negative from the blank and positive from the stack with no layer, so the calculation doesn't show which way it moves a threshold.", "threshold_shift_of_all_cells_V": {"mean": -0.094, "standard_error": 0.076, "cells": 127, "mean_from_the_stack_with_no_layer": 0.171}, "r2SCAN": {"vacuum_step_hafnia_less_silica_eV": -2.163, "slab_gap_eV": 3.728, "highest_filled_state_shares": {"O": 0.96, "Si": 0.0, "Hf": 0.04, "Gd": 0.0, "Al": 0.01}, "lowest_empty_state_shares": {"O": 0.12, "Si": 0.0, "Hf": 0.88, "Gd": 0.0, "Al": 0.0}, "threshold_shift_V": 0.767, "largest_force_left_eV_per_angstrom": 0.1, "dopants": {"Al": {"effective_coordination_number": 3.99, "oxygen_bond_angstrom": 1.777, "share_of_its_oxygens_on_Si": 0.6, "share_of_its_oxygens_on_Hf": 0.5}, "Gd": {"effective_coordination_number": 4.54, "oxygen_bond_angstrom": 2.251, "share_of_its_oxygens_on_Si": 0.3, "share_of_its_oxygens_on_Hf": 0.7}}, "Si_O_Si_bridges": 40, "oxygens_on_one_Si": 16, "O_O_bonds": 0}, "structure_from_the_learned_potentials": {"cell_angstrom": [10.5, 10.5, 29.0], "elements": "O O Si O Si O O O O O Si Si O O O O O O O Si O O Si O O O O O Si O O O O Si O Si O Si O O Si O O O Si O O O Si O Si Si Si Si Si O O O O O O O O O Si Si Si Si O Si O Si O O O Hf O O O O O O O Hf Hf O O O O O Hf Hf O O O O O O Hf Hf O O Hf O Hf O O Hf Hf O Hf Hf O O Hf O Hf O O Hf O O O O O O Hf O Hf O O Hf O O O Hf O Hf Hf O O Hf Hf O O Gd Al O Al Al O O Al O O O Gd O O O Al O O Al", "tags": "11101100100001111100010011001010101110101001101101000000001100000111111121221212111222211121221111211111122112211222122221212222112211121122211211111111111111111111", "positions_angstrom": [[4.157, 7.952, 11.821], [10.278, 4.676, 9.669], [2.071, 0.582, 9.57], [2.556, 7.418, 8.792], [0.895, 1.986, 11.876], [7.97, 2.209, 13.506], [2.048, 0.667, 7.965], [3.734, 3.728, 6.032], [1.568, 9.578, 9.926], [0.396, 8.59, 7.748], [4.088, 7.032, 8.442], [5.14, 9.681, 6.913], [4.251, 5.845, 7.355], [4.435, 3.39, 10.677], [5.568, 7.918, 18.417], [7.949, 4.468, 12.336], [0.298, 7.346, 10.074], [1.691, 8.057, 12.876], [7.866, 5.01, 7.643], [4.957, 4.532, 6.716], [5.914, 10.472, 8.115], [8.146, 0.025, 9.503], [1.022, 4.642, 8.606], [4.654, 8.32, 7.652], [6.142, 1.471, 10.387], [6.276, 8.782, 10.236], [7.579, 8.41, 7.944], [7.849, 2.363, 8.382], [8.626, 3.01, 12.317], [9.134, 9.117, 5.871], [2.027, 3.215, 12.022], [1.551, 3.405, 7.694], [7.005, 4.368, 9.983], [1.189, 8.236, 9.096], [8.424, 8.434, 13.932], [10.077, 6.018, 10.621], [8.515, 6.408, 10.579], [7.139, 3.821, 8.462], [3.631, 6.712, 14.075], [9.204, 5.132, 5.5], [2.967, 7.138, 12.631], [6.347, 9.361, 5.838], [3.873, 10.435, 6.24], [2.305, 4.914, 9.512], [5.457, 7.555, 10.926], [7.524, 7.031, 5.756], [6.298, 6.448, 11.777], [1.022, 1.618, 10.29], [2.306, 0.413, 6.382], [3.568, 0.9, 10.072], [7.704, 5.474, 6.094], [7.001, 9.549, 8.938], [0.225, 5.644, 5.887], [2.143, 3.384, 6.152], [7.676, 8.526, 6.318], [5.615, 3.677, 7.933], [6.231, 4.824, 5.688], [2.024, 1.841, 5.648], [4.91, 6.609, 9.728], [8.577, 2.17, 10.949], [0.423, 7.21, 5.431], [0.58, 5.734, 7.481], [1.295, 9.807, 5.716], [1.266, 4.502, 5.323], [0.193, 8.676, 6.156], [7.362, 8.094, 15.058], [7.385, 5.416, 11.151], [7.643, 1.538, 9.808], [0.008, 5.725, 12.123], [7.384, 1.868, 14.964], [4.397, 1.462, 12.462], [4.636, 1.818, 10.918], [9.248, 6.932, 21.842], [4.034, 5.355, 19.927], [7.498, 9.684, 23.616], [5.751, 8.396, 23.236], [3.983, 0.256, 20.02], [2.253, 4.412, 21.653], [0.511, 8.847, 18.532], [4.002, 2.002, 23.675], [5.997, 5.299, 17.88], [5.273, 2.567, 18.732], [5.984, 1.086, 14.645], [9.255, 3.153, 23.241], [0.5, 0.568, 22.142], [5.756, 4.404, 21.656], [0.504, 2.002, 23.67], [3.47, 9.236, 15.617], [0.373, 0.536, 20.069], [2.927, 8.338, 18.603], [9.249, 8.396, 23.235], [9.268, 4.971, 19.437], [3.996, 9.686, 23.61], [7.5, 7.244, 23.663], [2.334, 0.305, 17.621], [9.014, 5.929, 17.786], [2.58, 2.62, 18.844], [7.886, 8.352, 19.187], [7.5, 5.813, 22.136], [5.734, 4.643, 15.745], [7.447, 5.748, 20.01], [1.632, 7.164, 16.011], [1.696, 8.967, 16.716], [9.235, 0.309, 18.04], [4.01, 6.698, 18.374], [3.997, 7.246, 23.662], [4.0, 4.441, 23.608], [2.218, 10.071, 19.442], [3.833, 1.957, 17.439], [0.496, 9.687, 23.607], [3.999, 5.815, 22.136], [7.34, 6.954, 17.818], [7.766, 0.492, 20.057], [7.504, 2.0, 23.677], [4.001, 0.568, 22.148], [0.502, 4.443, 23.604], [2.531, 5.426, 15.805], [5.754, 9.654, 21.658], [2.251, 6.934, 21.838], [5.755, 3.15, 23.243], [2.253, 1.682, 21.854], [7.984, 8.652, 16.52], [5.75, 6.928, 21.846], [0.043, 3.347, 19.154], [2.248, 9.658, 21.652], [9.252, 4.407, 21.653], [2.253, 3.154, 23.238], [5.753, 1.679, 21.861], [9.431, 9.377, 19.563], [8.418, 0.876, 15.605], [9.251, 1.683, 21.857], [7.502, 0.565, 22.149], [0.511, 5.739, 20.069], [5.203, 0.306, 17.288], [5.838, 8.805, 14.942], [2.249, 8.398, 23.232], [0.704, 0.662, 12.73], [6.0, 4.132, 19.531], [0.499, 5.817, 22.131], [7.505, 4.44, 23.611], [9.244, 9.658, 21.656], [9.245, 1.82, 19.387], [1.982, 4.306, 19.489], [0.501, 7.247, 23.658], [6.941, 6.565, 15.603], [0.021, 9.219, 13.422], [4.847, 10.473, 15.594], [1.416, 4.55, 14.523], [4.594, 2.168, 14.01], [4.373, 7.816, 15.176], [3.706, 1.426, 15.374], [5.026, 3.863, 14.111], [3.044, 4.315, 10.926], [2.315, 5.426, 17.88], [7.079, 3.2, 15.856], [10.26, 3.101, 12.487], [5.885, 9.962, 19.197], [0.117, 9.613, 15.648], [7.91, 3.285, 19.326], [4.341, 6.503, 16.359], [1.093, 4.591, 12.838], [2.653, 5.629, 12.066], [3.989, 3.865, 16.524], [9.102, 10.08, 16.426]]}, "structure_after_r2SCAN": {"cell_angstrom": [10.5, 10.5, 29.0], "elements": "O O Si O Si O O O O O Si Si O O O O O O O Si O O Si O O O O O Si O O O O Si O Si O Si O O Si O O O Si O O O Si O Si Si Si Si Si O O O O O O O O O Si Si Si Si O Si O Si O O O Hf O O O O O O O Hf Hf O O O O O Hf Hf O O O O O O Hf Hf O O Hf O Hf O O Hf Hf O Hf Hf O O Hf O Hf O O Hf O O O O O O Hf O Hf O O Hf O O O Hf O Hf Hf O O Hf Hf O O Gd Al O Al Al O O Al O O O Gd O O O Al O O Al", "tags": "11101100100001111100010011001010101110101001101101000000001100000111111121221212111222211121221111211111122112211222122221212222112211121122211211111111111111111111", "positions_angstrom": [[4.37, 7.969, 11.93], [10.307, 4.666, 9.696], [2.139, 0.574, 9.575], [2.556, 7.418, 8.792], [1.108, 2.03, 11.889], [8.336, 2.129, 13.56], [2.048, 0.667, 7.965], [3.734, 3.728, 6.032], [1.584, 9.583, 9.927], [0.396, 8.59, 7.748], [4.088, 7.032, 8.442], [5.14, 9.681, 6.913], [4.251, 5.845, 7.355], [4.518, 3.351, 10.62], [6.221, 7.75, 18.5], [8.058, 4.373, 12.348], [0.343, 7.344, 10.11], [1.998, 7.97, 13.098], [7.866, 5.01, 7.643], [4.957, 4.532, 6.716], [5.914, 10.472, 8.115], [8.183, 0.007, 9.473], [1.022, 4.642, 8.606], [4.654, 8.32, 7.652], [6.228, 1.431, 10.397], [6.35, 8.758, 10.244], [7.579, 8.41, 7.944], [7.849, 2.363, 8.382], [8.826, 2.959, 12.312], [9.134, 9.117, 5.871], [2.224, 3.258, 12.032], [1.551, 3.405, 7.694], [7.066, 4.355, 9.99], [1.189, 8.236, 9.096], [8.906, 8.293, 14.032], [10.2, 5.989, 10.692], [8.634, 6.359, 10.703], [7.139, 3.821, 8.462], [4.021, 6.611, 14.155], [9.204, 5.132, 5.5], [3.27, 7.085, 12.761], [6.347, 9.361, 5.838], [3.873, 10.435, 6.24], [2.308, 4.917, 9.534], [5.564, 7.518, 10.929], [7.524, 7.031, 5.756], [6.378, 6.376, 11.759], [1.144, 1.659, 10.3], [2.306, 0.413, 6.382], [3.631, 0.85, 10.146], [7.704, 5.474, 6.094], [7.001, 9.549, 8.938], [0.225, 5.644, 5.887], [2.143, 3.384, 6.152], [7.676, 8.526, 6.318], [5.615, 3.677, 7.933], [6.231, 4.824, 5.688], [2.024, 1.841, 5.648], [4.903, 6.626, 9.748], [8.683, 2.128, 10.945], [0.423, 7.21, 5.431], [0.58, 5.734, 7.481], [1.295, 9.807, 5.716], [1.266, 4.502, 5.323], [0.193, 8.676, 6.156], [7.886, 7.944, 15.187], [7.489, 5.347, 11.181], [7.72, 1.524, 9.805], [0.246, 5.695, 12.159], [7.818, 1.676, 15.003], [4.635, 1.502, 12.52], [4.734, 1.795, 10.94], [9.947, 6.804, 21.936], [4.705, 5.248, 20.02], [8.198, 9.557, 23.71], [6.45, 8.268, 23.33], [4.656, 0.115, 20.127], [2.952, 4.284, 21.746], [1.162, 8.756, 18.655], [4.702, 1.874, 23.769], [6.622, 5.158, 17.98], [5.944, 2.445, 18.841], [6.415, 0.912, 14.627], [9.954, 3.026, 23.334], [1.199, 0.44, 22.236], [6.456, 4.276, 21.75], [1.203, 1.874, 23.763], [3.997, 9.102, 15.704], [1.043, 0.411, 20.171], [3.592, 8.197, 18.699], [9.948, 8.269, 23.329], [9.943, 4.838, 19.533], [4.695, 9.558, 23.704], [8.199, 7.117, 23.757], [2.974, 0.167, 17.752], [9.655, 5.771, 17.88], [3.248, 2.496, 18.992], [8.581, 8.21, 19.256], [8.199, 5.685, 22.23], [6.278, 4.485, 15.873], [8.13, 5.615, 20.113], [2.227, 7.046, 16.217], [2.243, 8.878, 16.813], [9.874, 0.223, 18.099], [4.644, 6.551, 18.424], [4.697, 7.119, 23.756], [4.7, 4.314, 23.702], [2.898, 9.908, 19.545], [4.457, 1.844, 17.566], [1.195, 9.56, 23.701], [4.698, 5.687, 22.23], [7.984, 6.803, 17.914], [8.493, 0.348, 20.161], [8.204, 1.872, 23.771], [4.7, 0.44, 22.242], [1.201, 4.315, 23.698], [3.053, 5.323, 15.866], [6.453, 9.527, 21.752], [2.95, 6.807, 21.932], [6.454, 3.022, 23.337], [2.952, 1.554, 21.948], [8.533, 8.53, 16.633], [6.449, 6.801, 21.94], [0.722, 3.231, 19.238], [2.947, 9.53, 21.746], [9.952, 4.279, 21.747], [2.952, 3.026, 23.332], [6.453, 1.551, 21.955], [10.068, 9.289, 19.664], [8.873, 0.648, 15.578], [9.95, 1.555, 21.95], [8.201, 0.438, 22.243], [1.184, 5.604, 20.178], [5.802, 0.184, 17.338], [6.36, 8.627, 15.059], [2.948, 8.271, 23.326], [1.038, 0.714, 12.775], [6.678, 4.006, 19.623], [1.199, 5.689, 22.224], [8.204, 4.313, 23.705], [9.944, 9.53, 21.75], [9.948, 1.709, 19.474], [2.661, 4.195, 19.591], [1.2, 7.119, 23.752], [7.537, 6.408, 15.745], [0.384, 9.252, 13.488], [5.338, 10.344, 15.668], [1.827, 4.579, 14.587], [5.016, 2.062, 14.092], [4.875, 7.672, 15.235], [4.22, 1.324, 15.516], [5.494, 3.751, 14.261], [3.18, 4.345, 10.884], [2.962, 5.282, 17.976], [7.532, 2.962, 15.97], [10.447, 3.104, 12.462], [6.555, 9.835, 19.246], [0.66, 9.509, 15.762], [8.589, 3.156, 19.461], [4.92, 6.334, 16.393], [1.388, 4.639, 12.91], [2.916, 5.626, 12.107], [4.569, 3.738, 16.679], [9.634, 9.973, 16.512]]}, "run_times": ["melt and quench of 2 cells with the learned potential PET-MAD, 64 runs (164 atoms): 2,095 to 5,584 s each on 4 vCPUs (AMD EPYC, Intel Xeon).", "r²SCAN relaxation in VASP, 128 runs (164 atoms): 663 to 18,390 s each on 16 vCPUs (AMD EPYC, Intel Xeon).", "HSE06 single point in VASP, 4 runs (164 atoms): 1,049 to 1,639 s each on 16 vCPUs (AMD EPYC, Intel Xeon)."]}